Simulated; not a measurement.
{"formula": "MnPdAs", "space_group": "Pnma", "property": "relaxed structure and formation energy", "method": {"name": "r²SCAN", "program": "dft", "known_error": "On magnetic metals in our tests, it missed measured formation enthalpies by 0.08 eV per atom and volumes by 2% on average. Its competing phases and elements may have used any of our builds. Put on one zero, their energies agreed within 0.13 meV per atom in nine of ten, but about one magnetic run in fifty ended in another state."}, "notes": ["A learned potential took the relaxation's first steps, and DFT finished it. No distortion of lower symmetry was looked for, except any that an order of spins or orbitals brings, so the crystal may be unstable against one.", "The hull is built from a list of measured and predicted phases of these elements, in the same method. Most of those were relaxed by a learned potential and then loosely by DFT, which in a few left the potential's cell as it was.", "In our tests the cohesive energies of 22 transition metals missed by 0.4 eV per atom on average, and a compound carries its elements' errors in proportion.", "The states at the Fermi level are averaged over about 0.1 eV.", "r²SCAN can give a metal moments that are too large, or that the real one lacks, and can choose the wrong order.", "r²SCAN's large moments on Mn made several metals' volumes over 5% too large in our tests."], "caution": "Some of these results are doubtful; see the notes after them.", "values": {"formation_energy_eV_per_atom": -0.426, "energy_above_hull_meV_per_atom": 30, "cohesive_energy_eV_per_atom": 3.83, "band_gap_eV": 0.0, "states_at_fermi_level_per_eV_per_atom": 0.25, "unenhanced_sommerfeld_coefficient_mJ_per_K2_per_mol_of_atoms": 0.6, "density_g_per_cm3": 8.16, "volume_Å3_per_atom": 16.03, "magnetic_order": "ferromagnetic", "kind_of_order_is_decided_in_this_method": true, "net_moment_μB_per_formula_unit": 4.02, "dimensions_of_bonding": 3, "is_polar": false, "nearest_neighbours_Å": {"Pd–As": 2.48, "Mn–As": 2.66}, "neighbours": {"Mn": "5 As (1 at 2.66, 2 at 2.69 and 2 at 2.85 Å) and 6 Pd at 2.93 to 3.26 Å", "Pd": "4 As (1 at 2.48, 2 at 2.55 and 1 at 2.64 Å), 2 Pd at 2.87 Å and 6 Mn at 2.93 to 3.26 Å [PdAs₄ tetrahedron, angles 97 to 118°]", "As": "4 Pd (1 at 2.48, 2 at 2.55 and 1 at 2.64 Å) and 5 Mn (1 at 2.66, 2 at 2.69 and 2 at 2.85 Å)"}, "shortest_distances_of_other_pairs_Å": {"Mn–Mn": 3.37}, "lowest_mixture_of_other_formulas": [{"formula": "MnPd", "space_group": "P4/mmm", "share_of_atoms": 0.444, "formation_energy_eV_per_atom": -0.544, "structure_is_from": "the Materials Project"}, {"formula": "PdAs2", "space_group": "Pa-3", "share_of_atoms": 0.333, "formation_energy_eV_per_atom": -0.345, "structure_is_from": "the Materials Project"}, {"formula": "MnAs", "space_group": "P6_3/mmc", "share_of_atoms": 0.222, "formation_energy_eV_per_atom": -0.446, "structure_is_from": "the Materials Project"}], "energy_above_that_mixture_meV_per_atom": 30}, "structure": {"cell": {"a": 6.459, "b": 3.869, "c": 7.7}, "sites": [["Mn", "4c", 0.0411, 0.25, 0.1864], ["Pd", "4c", 0.1402, 0.25, 0.571], ["As", "4c", 0.2354, 0.25, 0.8824]], "relaxed_in": "r²SCAN", "before_relaxation": {"source": "a calculated one from the Open Quantum Materials Database", "space_group": "Pnma", "cell": {"a": 6.244, "b": 3.958, "c": 7.673}, "sites": [["Mn", "4c", 0.0385, 0.25, 0.1884], ["Pd", "4c", 0.1472, 0.25, 0.5621], ["As", "4c", 0.2295, 0.25, 0.8798]]}}, "notes_on_the_results": {"notes": ["Through its 5 As, Mn shares edges with 6 Mn and 6 Pd, and corners with 8 Mn (Mn–As–Mn 135 to 136°) and 8 Pd. Through its 4 As, Pd shares edges with 6 Mn and 2 Pd, and corners with 8 Mn and 8 Pd (Pd–As–Pd 99 to 129°).", "The formation energy is relative to antiferromagnetic δ-Mn (lower in r²SCAN than its usual form), fcc Pd (ferromagnetic in r²SCAN, unlike the real metal; the moments lower that metal by about 10 meV per Pd atom) and black As (not its usual form).", "Another structure of this formula, one from the Materials Project in space group P-62m, is level with the crystal, and has nearly the same volume.", "Its electrons could fill whole bands, but these overlap the next by at least 1.58 eV."]}, "run_times": {"relaxation_and_ground_state": ["The learned potential PET-OMat, first guess at the structure, which DFT may not use (12 atoms): 12 s on 4 vCPUs (AMD EPYC).", "r²SCAN single point, 8 runs (spin-polarised): from 24 s (12 atoms, 54 k-points) to 55 s (12 atoms, 168 k-points, light settings) on 4 vCPUs (Intel Xeon), summing to 5.8 min.", "r²SCAN single point, 12 runs (spin-polarised): from 10 s (12 atoms, 168 k-points, light settings) to 91 s (48 atoms, 72 k-points, light settings) on 16 vCPUs (Intel Xeon), summing to 7.4 min.", "r²SCAN relaxation, 5 runs (spin-polarised): from 32 s (12 atoms, 200 k-points, 7 steps) to 2.7 min (24 atoms, 96 k-points, 9 steps) on 16 vCPUs (Intel Xeon), summing to 6.1 min.", "r²SCAN single point with band energies (12 atoms, 480 k-points, bands at 204 k-points, spin-polarised): 33 s on 16 vCPUs (Intel Xeon).", "Together these used 4.1 vCPU-hours."]}}